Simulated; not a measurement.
{"formula": "SrPt3Ge2", "space_group": "P6_3/mmc", "property": "plasma frequency and Fermi velocity", "method": {"name": "r²SCAN", "program": "The DFT code and BoltzTraP2 26.3.1", "known_error": "In our tests on 28 metals, its plasma frequencies missed the measured ones by 13% in the median and were mostly too high, most of all in the magnets Fe and FeSn, at 1.7 and 2.6 times the measured."}, "notes": ["BoltzTraP2 interpolated the bands from 192 irreducible k-points. The sums over the Fermi surface are at 300 K, without spin–orbit coupling. The plasma frequency is Drude's, unscreened. All electrons are taken to have one mean free path λ, which isn't calculated. Correlations that make electrons heavier are left out."], "values": {"plasma_frequency_eV": 5.86, "rms_fermi_velocity_1e5_m_per_s": 8.49, "resistivity_times_mean_free_path_1e-16_ohm_m2": 13.4, "lowest_plasma_frequency_eV": 1.55, "highest_plasma_frequency_eV": 7.1, "resistivity_times_mean_free_path_along_best_axis_1e-16_ohm_m2": 9.3, "resistivity_times_mean_free_path_along_worst_axis_1e-16_ohm_m2": 106}, "structure": {"cell": {"a": 4.308, "c": 14.443}, "sites": [["Sr", "2b", 0, 0, 0.25], ["Pt", "2a", 0, 0, 0], ["Pt", "4f", "1/3", "2/3", 0.0891], ["Ge", "4f", "1/3", "2/3", 0.5963]], "relaxed_in": "r²SCAN", "starting_structure": "a calculated one from the Alexandria database"}, "ground_state": {"method": "r²SCAN", "program": "dft", "energy_above_hull_meV_per_atom": 50, "magnetic_order": "none"}, "notes_on_the_results": {"notes": ["The plasma frequency is 7.10 eV in the ab plane and 1.55 along c, with a root mean square of 5.86. On their own k-mesh, these sums have 0.35 states per eV and atom at the Fermi level.", "The resistivity times λ is 9.30 × 10⁻¹⁶ Ω m² in the ab plane and 106 along c, with a harmonic mean of 13.4."]}, "run_times": {"this_property": ["r²SCAN single point with band energies (12 atoms, 243 k-points, bands at 48 k-points): 27 s on 4 vCPUs (Intel Xeon).", "r²SCAN single point with band energies, 4 runs (12 atoms, 243 k-points): from 19 s (bands at 81 k-points) to 36 s (bands at 320 k-points) on 16 vCPUs (Intel Xeon), summing to 1.8 min.", "BoltzTraP2, band interpolation and Boltzmann transport, 3 runs (12 atoms, 8 bands): from 7 s (48 irreducible k-points) to 8 s (192 irreducible k-points) on 4 vCPUs (AMD EPYC), summing to 22 s.", "Together these used 32 vCPU-minutes."]}}